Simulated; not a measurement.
{"formula": "Ni5RuPt4", "space_group": "P4/mmm", "property": "magnetic moments under pressure", "method": {"name": "r²SCAN, from cells of slightly less and more volume with the shape and atoms relaxed, at 0 K", "program": "dft", "known_error": "In our tests of r²SCAN on three strongly magnetic metals, the net moment's fall with pressure was within 12% of the measured one in two of them, but three times too small in YFe₂, and in 29 crystals whose d ln m/d ln V was 1 or more, another meta-GGA found no magnetic order in half, and typically differed by a factor of two in the rest."}, "notes": ["The values leave out spin–orbit coupling.", "The remaining notes are on the crystal's structure and ground state.", "r²SCAN can give a metal moments that are too large, or that the real one lacks, and can choose the wrong order."], "caution": "The crystal's structure or ground state is in some doubt; see the notes after the results.", "structure": {"cell": {"a": 2.684, "c": 17.858}, "sites": [["Ni", "1a", 0, 0, 0], ["Ni", "2g", 0, 0, 0.2022], ["Ni", "2g", 0, 0, 0.4055], ["Ru", "1d", 0.5, 0.5, 0.5], ["Pt", "2h", 0.5, 0.5, 0.1014], ["Pt", "2h", 0.5, 0.5, 0.3033]], "relaxed_in": "r²SCAN", "starting_structure": "a calculated one from the Alexandria database"}, "values": {"log_moment_slope_with_log_volume": 1.39, "hydrostatic_bulk_modulus_GPa": 243}, "ground_state": {"method": "r²SCAN", "program": "dft", "energy_above_hull_meV_per_atom": 50, "magnetic_order": "ferromagnetic", "kind_of_order_is_decided_in_this_method": false}, "notes_on_the_results": {"notes": ["With 2% less and more volume (steps of 0.02 in ln V), and the shape and atoms relaxed, in the same magnetic order, the pressure changes by +5.11 and −4.61 GPa, which is a bulk modulus of 243 GPa. Each 1% of volume changes a by 0.29% and c by 0.42%.", "The integral of the spin density's size, which is 0.46 μB per atom, changes by −2.79% when squeezed and by +2.77% when stretched, so d ln m/d ln V is 1.39. The net moment changes by −0.090 and +0.086 μB per formula unit.", "The remaining notes are on the crystal's structure and ground state.", "The magnetic order is undecided, since the lowest states are too close to rank with confidence."]}, "run_times": {"this_property": ["r²SCAN relaxation in a fixed cell, 7 runs (10 atoms, 676 k-points, spin-polarised): from 14 s to 64 s (both of those: 3 steps) on 16 vCPUs, summing to 4.4 min."]}}